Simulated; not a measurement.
{"formula": "Rb3YbV2O8", "space_group": "P-3m1", "property": "magnetic ordering temperature, exchange couplings and magnons", "method": {"name": "r²SCAN fit to collinear orders' energies, with a classical Monte Carlo", "program": "The DFT code and UppASD 6.0.2", "known_error": "Our tests had too few crystals with such spins to give its error."}, "notes": ["These values belong to the calculated collinear order, which may well not be the real one, and another order would have others.", "The couplings are from the energies of collinear orders, with the relaxed crystal held. 6 runs were made, in cells of up to 28 atoms. The k-meshes have 45 to 50 points.", "The Curie–Weiss temperature is much rougher than an ordering temperature, and can have the wrong sign where couplings compete.", "With the same couplings, quantum spins S would have mean-field and Curie–Weiss temperatures (S + 1)/S times as large as these classical ones.", "The remaining notes are on the crystal's structure and ground state.", "r²SCAN binds trivalent Yb too weakly, by about 0.6 eV for each Yb atom beyond its usual error, and divalent YbCl₂ by 0.4, in our tests against measurement. It also puts Yb's filled 4f levels too high, which narrows the gap of a compound of divalent Yb or closes it.", "Beside the open 4f shell of trivalent Ce, Eu or Yb, the gap in r²SCAN usually opens at the 4f levels, and was 4 to 8 times too narrow in our tests on five oxides.", "With spin–orbit coupling a gap in r²SCAN is usually too narrow, so it needn't be nearer the real one than the gap without.", "r²SCAN can choose the wrong magnetic order, or give one to a crystal that really has none."], "caution": "Some of these results are doubtful; see the notes after them.", "values": {"curie_temperature_K": null}, "structure": {"cell": {"a": 5.965, "c": 7.821}, "sites": [["Rb", "1a", 0, 0, 0], ["Rb", "2d", "1/3", "2/3", 0.2999], ["Yb", "1b", 0, 0, 0.5], ["V", "2d", "1/3", "2/3", 0.7397], ["O", "2d", "1/3", "2/3", 0.9505], ["O", "6i", 0.175, 0.825, 0.6652]], "relaxed_in": "r²SCAN", "starting_structure": "a calculated one from the Alexandria database"}, "ground_state": {"method": "r²SCAN", "program": "dft", "energy_above_hull_meV_per_atom": 0, "magnetic_order": "ferromagnetic", "kind_of_order_is_decided_in_this_method": false}, "notes_on_the_results": {"notes": ["Because of the f moments of Yb, none of the figures below is given as a value.", "They are fitted to E = −Σ J e·e over pairs of unit vectors, so a positive J favours parallel spins. There are 2 couplings, out to 7.8 Å, which take in those of longer bonds. The fit misses the energies by 0.00 meV per spin, where those energies span 0.14 meV per spin. The spins are Yb 1.0 μB, by the orders' net moments. Spin–orbit coupling is left out, and the functional describes the f moments of Yb badly, so what follows may be far from the truth.", "The chief couplings in meV, each with the first atom's number of such neighbours: Yb–Yb +0.04 (6 at 5.96 Å), 0.00 (2 at 7.82 Å).", "All of one atom's couplings add up to: Yb +0.21 meV.", "Cooled in UppASD, the model ends in another collinear order, under 0.01 meV per spin below this order. That gain is 1.3% of the cooled state's energy. In that state the Yb–Yb pairs at 7.82 Å that are parallel in this order have a mean cosine of −1.00.", "In a classical Monte Carlo (UppASD) the cooled state orders at 0.45 K, against 0.82 K in mean field. That state isn't the collinear order that was calculated. In one direction its order has next to no stiffness, since its layers or chains are hardly coupled or since couplings cancel, and a lone layer or chain of such spins never quite orders. So the Monte Carlo's figure is only an estimate: the temperature at which the order spreads across the finite sample that was simulated, or across one of its layers. Whether and where the real crystal orders would depend on its anisotropy and on quantum fluctuations, which are left out. The Curie–Weiss temperature is +0.81 K for these classical spins.", "The remaining notes are on the crystal's structure and ground state.", "The magnetic order is undecided, since the lowest states are too close to rank with confidence."]}, "run_times": {"this_property": ["r²SCAN single point, 6 runs (28 atoms, spin-polarised): from 11 s (50 k-points) to 39 s (45 k-points) on 16 vCPUs (Intel Xeon), summing to 2.6 min.", "UppASD, classical Heisenberg Monte Carlo temperature scan with the model's ground state (1 spin and 4 couplings per cell, supercells of some thousands of spins): 30 s on 16 vCPUs (AMD EPYC).", "Together these used 50 vCPU-minutes."]}}